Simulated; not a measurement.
{"formula": "BaPtSn3", "space_group": "I4mm", "property": "surface energy and work function", "of": {"face": "(1 1 2)", "terminations": ["Pt, with BaSn2 at 0.90 Å beneath it as cut", "Sn, with BaSn2 at 0.51 Å beneath it as cut"]}, "method": {"name": "r²SCAN on a slab", "program": "dft", "known_error": "In our r²SCAN tests, work functions were 0.2 eV too low on average and up to 0.7 (37 faces of 16 crystals), and five elements' mean surface energies within 21% of measurement; compounds' are untested."}, "notes": ["The surface stress is rough: in our test on one face of a metal, it went from 0.8 to 1.9 N/m with the mesh and the thickness.", "The cut breaks 13.1 Ba–Sn (3.62 to 3.73 Å), 8.7 Sn–Sn (3.07 to 3.49 Å), 6.5 Ba–Pt (3.87 to 3.88 Å) and 4.4 Pt–Sn (2.70 Å) bonds per nm², for the two new faces together.", "The slab's two sides differ, so its energy and stress are their means, and any pair of numbers is in the order of the terminations.", "The slab is bare and stoichiometric. A learned potential (PET-OMat) chose its cut and starting positions, from which r²SCAN relaxed it, with its middle held. A reconstruction may have been missed, and no other thickness was tried.", "The values leave out spin–orbit coupling."], "structure": {"cell": {"a": 4.937, "c": 11.144}, "sites": [["Ba", "2a", 0, 0, 0], ["Pt", "2a", 0, 0, 0.3474], ["Sn", "2a", 0, 0, 0.5851], ["Sn", "4b", 0, 0.5, 0.2486]], "relaxed_in": "r²SCAN", "starting_structure": "a calculated one from the Materials Project", "slab": {"atoms": 25, "thickness_A": 14.8, "surface_cell": {"a": 6.58, "b": 6.98, "gamma": 90.0}}}, "values": {"mean_surface_energy_J_per_m2": 0.65, "work_function_eV": [3.74, 3.73], "mean_tensile_surface_stress_averaged_over_directions_N_per_m": 0.4, "outer_atoms_move_out_from_slab_middle_A": [{"Pt": -0.76}, {"Sn": -0.08}]}, "ground_state": {"method": "r²SCAN", "program": "dft", "energy_above_hull_meV_per_atom": 0, "magnetic_order": "none"}, "run_times": {"this_property": ["The learned potential PET-OMat, first guess at the structure, which DFT may not use (5 atoms): 10 s on 4 vCPUs (Intel Xeon).", "The learned potential PET-OMat, screening and relaxations of candidate slabs, 3 runs (at most 112 atoms): from 30 s (1 face) to 2.2 min (12 faces) on 16 vCPUs (AMD EPYC), summing to 3.2 min.", "r²SCAN relaxation in a fixed cell, 5 runs (cell with vacuum): from 16 s (15 atoms, 64 k-points, 4 steps) to 88 s (25 atoms, 36 k-points, 5 steps) on 16 vCPUs (AMD EPYC), summing to 4.5 min.", "r²SCAN single point, 6 runs: from 39 s (10 atoms, 768 k-points) to 93 s (30 atoms, 54 k-points, cell with vacuum) on 16 vCPUs (AMD EPYC), summing to 5.9 min.", "r²SCAN single point, 4 runs: from 32 s (15 atoms, 121 k-points, cell with vacuum) to 2.0 min (5 atoms, 1,584 k-points) on 4 vCPUs (AMD EPYC), summing to 4.9 min.", "Together these used 4.0 vCPU-hours.", "These runs were for 5 cuts of its faces together."]}}